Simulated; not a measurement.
{"formula": "Pu2Ni2Sn", "space_group": "P4/mbm", "property": "a calculation that gave no result", "of": {"calculation": "small strains"}, "method": {"name": "small strains, for the crystal as relaxed in r²SCAN", "program": "The DFT code for the ground state"}, "notes": ["The remaining notes are on the crystal's structure and ground state.", "A partly filled 5f shell has several states in r²SCAN, and a calculation can end in one that is up to 0.1 eV per atom above the lowest, with another gap and another ranking of the magnetic orders. In our tests, r²SCAN's volumes for metals with moments on plutonium ran from 6% too small to 10% too large.", "The ground state's moments on plutonium are the spins alone, without the orbital moments that spin–orbit coupling brings. The real moments on plutonium, and their order, may be quite different, and in many such metals they vanish.", "DFT can miss strong correlation in the 5f bands of plutonium, so the real states at the Fermi level may be quite different.", "r²SCAN can give a metal moments that are too large, or that the real one lacks, and can choose the wrong order."], "caution": "The crystal's structure or ground state is in some doubt; see the notes after the results.", "structure": {"cell": {"a": 7.341, "c": 3.679}, "sites": [["Pu", "4g", 0.1785, 0.6785, 0], ["Ni", "4h", 0.3787, 0.8787, 0.5], ["Sn", "2b", 0, 0, 0.5]], "relaxed_in": "r²SCAN", "starting_structure": "a calculated one from the Materials Project"}, "ground_state": {"method": "r²SCAN", "program": "dft", "energy_above_hull_meV_per_atom": 33, "magnetic_order": "antiferromagnetic"}, "notes_on_the_results": {"notes": ["A strained cell's electrons did not reach self-consistency.", "The remaining notes are on the crystal's structure and ground state.", "Learned potentials relaxed some other structures of this formula and put them higher, and DFT didn't calculate them, so one may still be lower.", "In its magnetic order, a distortion shifts atoms by up to 0.03 Å, which is averaged out in the structure that is given."]}, "run_times": {"this_calculation": ["r²SCAN relaxation in a fixed cell for the elastic constants, 2 runs (20 atoms, 7×7×7 k-mesh, spin-polarised): 26 min (7 steps) and 27 min (9 steps) on 16 vCPUs (AMD EPYC).", "r²SCAN relaxation in a fixed cell for the elastic constants, with its SCF unconverged, 5 runs (20 atoms, 7×7×7 k-mesh, spin-polarised): 6.9 to 30 min each on 16 vCPUs (AMD EPYC), summing to 90 min.", "Together these used 38 vCPU-hours."]}}